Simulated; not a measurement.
{"formula": "Y3Pd2Si3", "space_group": "Cmcm", "property": "Seebeck coefficient against doping and temperature", "of": {"carriers": "electrons"}, "method": {"name": "Boltzmann equation at a constant relaxation time, on r²SCAN's bands with spin–orbit coupling", "program": "The DFT code and BoltzTraP2 26.3.1", "known_error": "In our tests on six undoped semimetals at 300 K, it had the wrong sign in four, and missed the measured coefficients by 9 to 177 μV/K. In later tests with the DFT code on ScAs and WSi₂, whose bands overlap by over 1 eV, it had the right signs, and missed their small coefficients by up to 7 μV/K. Our only test on a doped crystal whose bands overlap by over 0.1 eV in r²SCAN was Cu₃SbSe₄, which is really a semiconductor, and there it missed measured coefficients by up to 340 μV/K. Our checks add no k-points between the lines that a note describes, so a value can occasionally be off by several times what they show, above all where many bands cross near an edge, as in a supercell."}, "notes": ["Each mass is that of one parabolic band with as many electrons and the same conductivity or Seebeck coefficient. Those are of the electrons alone, and count the undoped crystal's own among them. The Seebeck mass is null where no such band was found.", "The values without an axis are for grains of all orientations side by side.", "While one sign of carrier conducts, the coefficient depends on how the relaxation time changes with energy, and not on its length. The second set of values has scattering in proportion to the density of states, which in doped crystals missed measurements by more, nearly always falling short, and sometimes had the wrong sign. Among undoped semimetals it had the measured sign in CoSi, NbP, NbAs, TaAs and ScAs, but on r²SCAN's bands not in Fe₂VAl.", "Doping only moves the Fermi level in the static crystal's bands, which is crude at 10²¹ per cm³. Phonon drag and polarons are left out, and whether the crystal can be so doped or so heated isn't calculated."], "caution": "Some of these results are doubtful; see the notes after them.", "structure": {"cell": {"a": 4.255, "b": 10.408, "c": 14.189}, "sites": [["Y", "4c", 0, 0.1317, 0.25], ["Y", "8f", 0, 0.4087, 0.1096], ["Pd", "8f", 0, 0.2995, 0.5965], ["Si", "4c", 0, 0.8358, 0.25], ["Si", "8f", 0, 0.1052, 0.0392]], "relaxed_in": "r²SCAN", "starting_structure": "a calculated one from the Materials Project"}, "values": {"net_doping_per_cm3": [1e+18, 1e+19, 1e+20, 1e+21], "seebeck_coefficient_microvolt_per_K": {"300 K": [4, 4, 4, 4], "600 K": [9, 9, 9, 9], "900 K": [14, 14, 14, 13]}, "seebeck_coefficient_with_scattering_by_density_of_states_microvolt_per_K": {"300 K": [-14, -14, -14, -10], "600 K": [-13, -13, -13, -8], "900 K": [-7, -7, -6, 1]}, "seebeck_coefficient_by_axis_microvolt_per_K": {"a": {"300 K": [9, 9, 9, 8], "600 K": [19, 19, 19, 18], "900 K": [28, 28, 28, 28]}, "b": {"300 K": [-1, -1, -1, 1], "600 K": [1, 1, 1, 3], "900 K": [3, 3, 3, 5]}, "c": {"300 K": [-3, -3, -3, -3], "600 K": [-5, -6, -6, -9], "900 K": [-8, -8, -9, -16]}}, "conductivity_over_relaxation_time_1e18_per_ohm_m_s": {"300 K": [130, 130, 130, 130], "600 K": [130, 130, 130, 130], "900 K": [130, 130, 130, 130]}, "conductivity_over_relaxation_time_by_axis_1e18_per_ohm_m_s": {"a": {"300 K": [190, 190, 190, 170], "600 K": [190, 190, 190, 170], "900 K": [190, 190, 190, 180]}, "b": {"300 K": [170, 170, 170, 170], "600 K": [170, 170, 170, 170], "900 K": [170, 170, 170, 160]}, "c": {"300 K": [44, 44, 44, 45], "600 K": [44, 44, 44, 45], "900 K": [45, 45, 45, 47]}}, "undoped_seebeck_coefficient_microvolt_per_K": {"300 K": 4, "600 K": 9, "900 K": 14}, "undoped_seebeck_coefficient_with_scattering_by_density_of_states_microvolt_per_K": {"300 K": -14, "600 K": -13, "900 K": -7}, "undoped_seebeck_coefficient_by_axis_microvolt_per_K": {"a": {"300 K": 9, "600 K": 19, "900 K": 28}, "b": {"300 K": -1, "600 K": 1, "900 K": 3}, "c": {"300 K": -3, "600 K": -5, "900 K": -8}}, "undoped_conductivity_over_relaxation_time_1e18_per_ohm_m_s": {"300 K": 130, "600 K": 130, "900 K": 130}, "undoped_conductivity_over_relaxation_time_by_axis_1e18_per_ohm_m_s": {"a": {"300 K": 190, "600 K": 190, "900 K": 190}, "b": {"300 K": 170, "600 K": 170, "900 K": 170}, "c": {"300 K": 44, "600 K": 44, "900 K": 45}}, "undoped_carriers_of_each_sign_per_cm3": {"300 K": 3.5e+21, "600 K": 3.5e+21, "900 K": 3.5e+21}, "fermi_level_above_the_conduction_band_bottom_eV": {"300 K": [0.66, 0.67, 0.67, 0.73], "600 K": [0.67, 0.67, 0.68, 0.74], "900 K": [0.68, 0.68, 0.68, 0.74]}, "conductivity_mass_in_electron_masses": {"300 K": [2.4, 2.4, 2.4, 2.6], "600 K": [2.4, 2.4, 2.4, 2.6], "900 K": [2.4, 2.4, 2.4, 2.5]}, "seebeck_mass_in_electron_masses": {"300 K": [null, null, null, null], "600 K": [0.33, 0.33, 0.33, 0.42], "900 K": [0.5, 0.5, 0.51, 0.65]}, "overlap_of_these_bands_eV": 1.78}, "ground_state": {"method": "r²SCAN", "program": "dft", "energy_above_hull_meV_per_atom": 4, "magnetic_order": "none"}, "notes_on_the_results": {"notes": ["The undoped crystal's own electrons and holes change the coefficient by 10 μV/K or more up to 10²¹ per cm³ at 300 K, up to 10²¹ at 600 K and up to 10²¹ at 900 K, and the second set's often at heavier doping and lower temperature too. Those values, of which some even have their sign reversed, hang on the overlap, and on giving electrons and holes the same relaxation time. HSE06 gives these bands no gap.", "The bands have an overlap of 1.78 eV, against an overlap of 1.76 eV without spin–orbit coupling. A narrow gap or an overlap can change much with the method, and these results with it.", "The sums count the calculated bands' states within 1.2 eV of the band edges, with BoltzTraP2's limit on the Fermi function's argument (fd._FD_XMAX) set to 60. For the second set, our script finds the mean squared velocity at each energy in bins of 0.005 meV, on up to eight randomly shifted k-meshes.", "BoltzTraP2 interpolated the bands from 2,438 k-points that symmetry leaves distinct, and misses further points in and around the overlap by about 2 meV. The crystal's lattice planes lie up to 14.2 Å apart, so each k-point near a band edge was put on a line of 12 across the zone, at right angles to those planes. As a check, the sums were repeated with lines of half as many, and with a Fourier series that is smoother from one line to the next, and on a coarser mesh of the interpolated bands, each time with other random shifts. That changes the given tables of Seebeck coefficients and conductivities by 3% or less, with a coefficient's size taken as at least 86 μV/K and at most 500.", "If the real crystal has a gap, even HSE06 may leave it too narrow or closed, since the structure was relaxed without one, which can move the bonds that set it.", "The undoped values hang on the overlap, and the coefficient above all on the assumption that electrons and holes have the same relaxation time. At 300, 600 and 900 K the two sets disagree even in its sign, so the bands alone don't settle it.", "No doping that was calculated gives the coefficient the carriers' own sign, so they have no power factor."]}, "run_times": {"this_property": ["r²SCAN+SOC single point with band energies, 15 runs (16 atoms, 160 k-points): from 51 s (bands at 40 k-points) to 4.9 min (bands at 208 k-points) on 16 vCPUs, summing to 36 min.", "BoltzTraP2, band interpolation and Boltzmann transport, 2 runs (16 atoms, 22 bands, 2,438 irreducible k-points): 2.0 to 3.2 min each on 4 vCPUs.", "BoltzTraP2, band interpolation and Boltzmann transport, 2 runs (16 atoms, 22 bands): 2.9 min (2,012 irreducible k-points) and 3.0 min (2,438 irreducible k-points) on 16 vCPUs (AMD EPYC).", "Together these used 11 vCPU-hours."]}}